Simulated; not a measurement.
{"property": "XPS core-level shifts at a defect", "host": "SiGe, ordered as zinc blende (the real alloy is random)", "formula": "SiGe", "space_group": "F-43m", "defect": "an interstitial Zn", "symbol": "Zn_i(+2)", "charge": 2, "series": ["Core-level shifts of the host's atoms around an interstitial guest in SiGe, ordered as zinc blende (the real alloy is random)"], "method": "Every value is calculated by DFT, and not measured, in the plane-wave PAW program VASP 6.6.1. The cell has 216 sites, on a lattice from r²SCAN in our DFT code, with one mean-value k-point, a cutoff of 410 eV, a finer grid for the density than usual and the PAW files Ge_GW, Si_GW and Zn. The Ge that gets a hole has Ge_d_GW instead, whose d shell is in the valence, both with the hole and without, but not in the relaxation or the table of atoms. The start is the lowest state of this charge in an earlier search of many sites, shapes and spins, in r²SCAN and HSE06. Its relaxation is in the meta-GGA r²SCAN, as a closed shell. That state's bonds, charges and core levels are used to choose at most three atoms, within 5.5 Å of the defect. On that structure, r²SCAN, the screened hybrid HSE06 and the GGA PBEsol give each one's binding energy as the difference of two total energies (ΔSCF), without and with a whole core hole. Its electron leaves the cell, the valence electrons relax, and the atoms and the other core electrons are held. The hole has no spin, and there is no spin–orbit coupling. Such an energy holds a constant of the PAW file, so only its shift is given, from a reference in the same supercell. Our own code aligns each cell with the perfect one by its far atoms' core levels, and takes out the potential of a charged defect's images, as Kumagai and Oba's point charges (Phys. Rev. B 89, 195205) in the crystal's calculated static permittivity. Bader charges are from critic2, with the smooth valence density summed in the whole density's basins, so they can differ from all-electron ones. The warm-ups start from neutral atoms' density, which in a charged cell draws a harmless warning from VASP's mixer (BRMIX).", "definitions": "A positive shift is to a higher binding energy. It's that between two peaks of one sample, with one Fermi level, in the limit of few defects. A defect that moves the Fermi level also moves all the peaks together, which isn't counted. A charged defect's own potential is counted, with no screening by free carriers or by a nearby defect of the other sign. The initial-state part is from the Kohn–Sham core level in the ground state, and the screening part is the rest, which is negative where the electrons screen the hole better than at the reference. The final state is the one that an SCF with a closed shell reached, and there are no satellites, widths or intensities. Few atoms lie beside a dilute defect, so a shift doesn't show that its peak could be seen. A small v is a vacancy.", "lab_check": "This method missed its lab check, whose mark was a mean miss of 25%. On 36 shifts of a host's atom with one or two known bonds changed, r²SCAN's mean miss was 0.63 eV, or 56% of the measured shifts' mean size (59% in HSE06 and 52% in PBEsol). Of the 34 that were measured at 0.3 eV or more, it gave 33 the right sign and 1 almost no shift, but it gave the smaller shift of Si–H in silicon the wrong sign. All are lines of O, C, Si, Ge or As, so no metal's line was checked, and none was measured at a lone defect in a bulk crystal. They are of the same bond at a surface, at an interface or in a film, where its strain, screening and charge differ. Our shift was too large in 13 of the 14 where our defect was charged (mostly O–H), and too small in 15 of the 22 where it was neutral. On 6 shifts between two forms of a guest, mostly in heavily doped or implanted samples, r²SCAN's mean miss was 2.55 eV (89%), with every sign right. Most of that miss is from two shifts in SiO₂ between forms of opposite charge, which it made about 2.5 times too large.", "known_error": "In our tests in r²SCAN, a cell about twice as large moved 35 shifts at 16 charged defects by a mean 0.02 eV (1.5% of their mean size) and at most 0.08, and 12 shifts at 6 neutral ones by a mean 0.04 eV (6%) and at most 0.15, at a deep defect in silicon. A cutoff of 600 eV with harder PAW files for the light elements moved 20 shifts by a mean 0.01 eV (0.7%). Like atoms' core levels in the perfect cells differ by up to 0.04 eV, and mostly by under 0.01, so a shift of under 0.1 eV means little. Searching 47 defects again, with three times the random moves, found a state that was over 0.1 eV lower at 5 of their 154 stable charges (3%), all in oxides.", "notes": ["With one k-point, atoms that should be alike beside a deep defect in silicon can differ in their places and shifts, and the most shifted of them is the one given. This host's narrow gap probably gives it the same error.", "In our tests on a few gas molecules, the frozen core of this PAW file for Si made Si 2p shifts about 10% larger than all-electron ΔSCF's in PySCF with bonds to F or Cl, and about 20% with bonds to O."], "lines": [{"line": "Zn 2p", "atom": "Zn1", "which": "the defect's own Zn", "neighbours_in_r²SCAN": "4 Si at 2.50 Å and 6 Ge at 2.82 to 2.83 Å", "against": "the line of Zn_Si(-2) in the same crystal", "no_value": {"r²SCAN": "With the core hole, a level was partly filled."}}, {"line": "Si 2p", "atom": "Si5", "which": "the Si whose bonds the defect changes most, or one of several such, which is on or near a site of its own, 2.5 Å from the nearest part of the defect", "neighbours_in_r²SCAN": "4 Ge at 2.41 to 2.47 Å and 1 Zn at 2.50 Å", "against": "the line of Si in the perfect crystal", "note": "With the hole the lowest empty level lies only 0.09 eV in r²SCAN above the highest filled one, at this k-point. So some charge may have fallen towards that hole, or another final state may lie close by, and this shift is less sure.", "shift_eV": {"r²SCAN": 0.78, "HSE06": 0.8}, "no_value": {"PBEsol": "With the core hole, a level was partly filled."}, "agreement_between_methods": "The two methods agree on the sign. They span 0.02 eV, or 3% of their mean size.", "parts_in_r²SCAN_eV": {"initial_state": 0.84, "screening": -0.06}, "alignment_and_images_included_in_r²SCAN_eV": 0.39, "reference_sites_in_r²SCAN": [{"neighbours": "4 Ge at 2.40 Å", "Bader_charge_e": 0.35}]}, {"line": "Ge 2p", "atom": "Ge6", "which": "of the Ge at and around the defect, the one with the largest initial-state shift, which is on or near a site of its own, 2.8 Å from the nearest part of the defect", "neighbours_in_r²SCAN": "4 Si at 2.40 to 2.47 Å and 1 Zn at 2.82 Å", "against": "the line of Ge in the perfect crystal", "note": "With the hole the lowest empty level lies only 0.13 eV in r²SCAN above the highest filled one, at this k-point. So some charge may have fallen towards that hole, or another final state may lie close by, and this shift is less sure.", "shift_eV": {"r²SCAN": 0.7, "HSE06": 0.73}, "no_value": {"PBEsol": "With the core hole, a level was partly filled."}, "agreement_between_methods": "The two methods agree on the sign. They span 0.03 eV, or 4% of their mean size.", "parts_in_r²SCAN_eV": {"initial_state": 0.75, "screening": -0.05}, "alignment_and_images_included_in_r²SCAN_eV": 0.39, "reference_sites_in_r²SCAN": [{"neighbours": "4 Si at 2.40 Å", "Bader_charge_e": -0.35}]}], "structure_in_r²SCAN": {"shape": "One Zn lies between the sites, with 4 Si at 2.50 Å and 6 Ge at 2.82 to 2.83 Å.", "largest_force_eV_per_Å": 0.03, "triplet_above_the_closed_shell_at_this_structure_and_k_point_eV": 0.3, "nearest_and_most_shifted_atoms": {"columns": "atom, x, y and z (Å from the defect's middle), and initial-state shift (eV; Ge 2p, Si 2p and Zn 2p) from its own site in the perfect crystal, or for one of the defect's own atoms from its reference. The initial-state shifts of Ge are rough here, with the d shell frozen, which has moved them by up to 0.6 eV, or more than their size", "rows": ["Zn1 0.000 0.000 0.000 +2.74", "Si2 -1.446 -1.439 -1.446 +0.84", "Si3 1.439 1.446 -1.448 +0.84", "Si4 -1.447 1.446 1.439 +0.84", "Si5 1.443 -1.445 1.444 +0.84", "Ge6 2.824 0.000 -0.002 +0.81", "Ge7 -0.003 0.001 2.824 +0.81", "Ge8 -0.002 -2.826 -0.002 +0.81", "Ge9 -0.005 2.829 -0.006 +0.81", "Ge10 -0.005 0.004 -2.831 +0.81", "Ge11 -2.831 0.005 -0.004 +0.81", "Si12 4.173 1.409 1.405 +0.48", "Si13 1.404 1.409 4.174 +0.48", "Si14 4.173 -1.406 -1.410 +0.48", "Si15 1.402 4.177 1.403 +0.48", "Si16 -1.411 -1.406 4.174 +0.48"]}, "references": {"Zn_Si(-2)": "One Zn lies on a 4-fold site of Si, with 4 Ge at 2.38 Å."}, "primitive_cell_Å": ["2.7734 -2.7734 0.0000", "-2.7734 0.0000 -2.7734", "2.7734 2.7734 0.0000"], "supercell_matrix": [[3, 6, 3], [3, 0, 3], [3, 0, -3]], "nearest_image_Å": 16.6}, "run_times": ["r²SCAN relaxation in VASP, with core levels and a triplet's single point, 2 runs (216 to 217 atoms): 1,206 to 1,503 s each on 16 vCPUs (AMD EPYC).", "r²SCAN relaxation of the perfect cell in VASP, with core levels (216 atoms): 697 s on 16 vCPUs (AMD EPYC).", "r²SCAN single point in VASP, and its Bader charges in critic2, 3 runs (216 to 217 atoms): 859 to 1,130 s each on 16 vCPUs (AMD EPYC).", "r²SCAN single points without a core hole and with each, in VASP, from a semilocal warm-up, 5 runs (216 to 217 atoms): 925 to 3,149 s each on 16 vCPUs (AMD EPYC, Intel Xeon).", "HSE06 single point without a core hole, in VASP, from a semilocal warm-up, 4 runs (216 to 217 atoms): 1,631 to 2,656 s each on 16 vCPUs (AMD EPYC, Intel Xeon).", "HSE06 single point with a core hole, in VASP, from a semilocal warm-up, 4 runs (216 to 217 atoms): 1,525 to 2,056 s each on 16 vCPUs (AMD EPYC, Intel Xeon).", "PBEsol single points without a core hole and with each, in VASP, from a semilocal warm-up, 4 runs (216 to 217 atoms): 280 to 805 s each on 16 vCPUs (AMD EPYC, Intel Xeon).", "PBEsol single point without a core hole, in VASP, from a semilocal warm-up (216 atoms): 227 s on 16 vCPUs (Intel Xeon)."]}